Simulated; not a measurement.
{"formula": "InGaS2", "space_group": "I4/mcm", "property": "band gap", "method": {"name": "HSE06, without phonons or spin–orbit coupling, but for the values that name the coupling", "program": "dft", "known_error": "In our tests HSE06 closed several narrow gaps, of up to 0.3 eV, and an optical one of 0.75 eV. A zero can also be false where the real crystal has a lower symmetry."}, "notes": ["The calculation keeps the crystal's symmetry, so it could miss a gap that needs orbitals or charges to order, or atoms to pair.", "The change that spin–orbit coupling makes to the gap is from HSE06 made self-consistent with it."], "structure": {"cell": {"a": 7.892, "c": 5.907}, "sites": [["In", "4c", 0, 0, 0], ["Ga", "4b", 0, 0.5, 0.25], ["S", "8h", 0.156, 0.656, 0]], "relaxed_in": "r²SCAN", "starting_structure": "a calculated one from the Alexandria database"}, "values": {"band_gap_eV": 0.0, "band_gap_with_spin_orbit_eV": 0.0}, "ground_state": {"method": "r²SCAN", "program": "dft", "energy_above_hull_meV_per_atom": 19, "band_gap_eV": 0.0, "magnetic_order": "none"}, "notes_on_the_results": {"notes": ["The valence and conduction bands overlap, by at least 0.03 eV.", "With the coupling, the bands touch or nearly do, so any gap is under 0.05 eV."]}, "run_times": {"this_property": ["HSE06 single point with band energies (8 atoms, 5×5×5 k-mesh, bands at 3 k-points): 24 s on 16 vCPUs (AMD EPYC).", "r²SCAN+SOC single point with band energies (8 atoms, 192 k-points, with a search for the band edges over many further k-points): 11 s on 16 vCPUs (AMD EPYC).", "HSE06+SOC single point with band energies (8 atoms, 5×5×5 k-mesh, bands at 2 k-points): 2.9 min on 16 vCPUs (AMD EPYC).", "Together these used 56 vCPU-minutes."]}}